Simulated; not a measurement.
{"film": "amorphous InGaZnO₄ of low density (4.75 g/cm³)", "defect": "one added H", "series": "Added H atoms in amorphous InGaZnO₄ of low density (4.75 g/cm³), from site to site", "method": "Plane-wave PAW DFT in our DFT code, at the one k-point (¼, ¼, ¼) and at the film's own fixed lattice. r²SCAN found the structures, with the middle of a smooth cutoff at 330 eV in the searches and then at 540 eV. HSE06, DD-PBE0 and HISS are single points at those structures, at 510 eV. DD-PBE0 has 1/ε∞ = 0.337 of exact exchange, by the film's calculated ε∞, and HISS is a double range-separated hybrid. An even number of electrons was relaxed without spin, and then tested for a lower magnetic state in r²SCAN, but in the hybrids only at saddles with a narrow gap. \"HSE06, relaxed\" is no single point, but has each structure converged again in HSE06. At each charge DFT relaxed starting structures about the site, and for a full shell that stayed there a learned potential proposed more. The lowest form at the site was taken, which needn't be the lowest in the cell. Where hops were searched, it then settled, step by step, into any lower minimum that it reaches with its electrons kept, either over less than 0.2 eV or, if that minimum is no hop away, by a way no higher than its lowest hop. Values are for the settled form unless they say otherwise. H was searched throughout one sphere, of radius 3.5 Å about an O, so its forms lie at different places. At +1 it's a hydroxyl. At −1 it was searched as H⁻ on metal, and separately as a hydroxyl beside two electrons that metals trap within 4.2 Å of the H, and a level takes the lower of those in each method unless it says otherwise. That second search mostly began by drawing two metals together as the O between them made way. It had no learned potential, hops or settling, so how fast its form arises is unknown, and charge 0 wasn't started from it. A hop moves an O or H by over 1.5 Å to another site, or changes what an H is bonded to. It keeps any trapped electrons at every minimum and saddle on its way, and in r²SCAN has a barrier back of at least 0.15 eV. Its barrier is r²SCAN's highest saddle over the start, with no zero-point energy or correction for images. Where it has several, those within 0.1 eV of that one were tested too, and some lower ones, as where its prefactor is large. Its rate adds the waiting time over any of them that lengthens the wait by a quarter or more in some method. An untested one may still be the slowest. A rate is along that one way, and counts no time in any minimum but the start. A hop's end may fall further. A single hop may be undone, so these aren't the activation energies of diffusion. Climbing-image nudged elastic bands (NEBs) ran towards the likeliest neighbouring minima. A saddle was sought at each hump, and any that converged was relaxed down both sides, until saddles, or NEBs with no hump, joined the two ends, or a few rounds had run. The lowest hops found are given, with each sort of end in turn. Rates are from harmonic transition-state theory with quantum modes and no thermal expansion, times Skodje and Truhlar's tunnelling factor for a parabolic barrier. A prefactor is one saddle's rate divided by exp(−barrier/kT), so it includes the zero-point energy, which the barrier leaves out. Every method's rate has r²SCAN's prefactor, in which any other mode within 15 cm⁻¹ of zero counts as 15. The modes are the whole cell's, at the lower cutoff. Structures and charges are r²SCAN's. In, Ga and Zn count as bonded to O within 2.65, 2.35 and 2.5 Å, and to H within 2.45, 2.2 and 2.25. A bond to O is broken or made if it passes that by 0.15 Å on both sides. Coordinates are in Å from the O, the vacant site, the H or the middle of two H.", "film's_making": "The film is modelled by 8 cubic, periodic and stoichiometric cells of 168 atoms, with no surface and no hydrogen of their own. A learned potential cooled each from a melt, at 10 K/ps from 1,900 to 700 K, in a swollen box that it then released, which left it less dense, with wider voids. r²SCAN relaxed the cells to zero pressure, though a cube keeps a shear stress of about 1 GPa, and aged them: it put a vacancy (neutral, and +2) or a proton at each O, or a hydride beside each metal atom, relaxed, undid that and relaxed again, and kept any form that was over 0.04 eV lower with no O–O or metal–metal bond. A wider search can still find lower ones. A sputtered or ALD film isn't made so, and its structure may differ.", "known_errors": "At 34 sites r²SCAN's search was repeated with twice the effort and another seed. Of their 50 lowest barriers, 37 stayed within 0.05 eV. The rest moved by a median of 24%, and three several-fold, mostly as the defect began in another form. At the full cutoff and with opposite finite differences, 12 hops' r²SCAN prefactors moved by 0.08 of a decade (root mean square; 20%), but the harmonic approximation itself wasn't tested. Converged again in cells eight times as large, in r²SCAN at the lower cutoff, 61 barriers moved by 0.10 eV (root mean square; 12% of their mean), and most where the defect rearranges the film widely. Nine more had saddles whose filled level lay over r²SCAN's conduction edge or within 0.3 eV of it, and at least four of those ionised. Even with their electrons kept at the defect, the nine fell by 25% on average (17% in HSE06 at those structures), and two by over 75%. At the same structures, 31 r²SCAN barriers differed in VASP by 0.05 eV (root mean square; 6%). Against the RPA at the same structures, 36 barriers of defects with H were on average 12% lower in r²SCAN, and 7 to 8% in HSE06 and DD-PBE0, while HISS's scattered by 12%. For 24 of bare vacancies, the root mean square difference was 5% in HSE06 and DD-PBE0, 10% in r²SCAN and 14% in HISS. ", "lab_check": "We found no measurement of single hops in a film, or of H⁻'s, so only H⁺'s long-range diffusion was tested. For H⁺ in crystalline In₂O₃, HSE06's diffusivity at 450 °C was 6 times the measured one, within our bar of 30 times, but its activation energy was 44% (0.21 eV) too high, which misses our bar of 25%. In amorphous InGaZnO₄, HSE06's diffusivity (a geometric mean of eight cells) was off from four measured ones by a factor of 12 (from the logarithms' root mean square), within the bar of 30, being about 12 times too low at 100 °C and 19 times too high at 400. Its activation energy was 54% (0.44 eV) over the slope through those four, which misses the bar of 25%, and the other methods' were 46 to 68% over. The search was widened after the first comparison, in which HSE06 had a factor of 14 and 61%. The four are from one study, by way of a later paper's figure, of films rich in H whose ratio we took to be 1:1:1, and don't lie on one line: deuterium's slope up to 200 °C is 0.89 eV, and H's from 300 °C is 1.29. In crystalline ZnO, where we set no bar as measured slopes disagree, HSE06's diffusivity at 300 °C was about 85 times two measured ones, which traps may lower. Models of films' anneals and transistors' drift that were built on like calculations have missed their tests against measurements.", "cell": {"atoms": "In24 Ga24 Zn24 O96", "side_Å": 13.71, "film's_density_g/cm³": 4.75}, "site": "cell 4, site 149, an O that was chosen at random, apart from its cell's others", "charges": [{"charge": "+1", "start": {"hydrogen_is": "a hydroxyl", "hydrogen": [{"nearest_O_Å": 1.042, "next_O_Å": 1.48, "between_those_O_Å": 2.52, "nearest_O's_metals": "Zn at 2.05 Å (4 O), In at 2.10 Å (5 O), Zn at 2.10 Å (4 O)", "Bader_charge_e": 0.63}]}, "search": "27 relaxations at neighbouring places, 113 NEBs and 103 saddles", "hops": [{"hop": "the proton moves to another O", "saddles_on_the_way": 3, "at_the_highest": "H turns on its O", "H_moves_Å": [3.57], "film's_change": {"furthest_move": "O by 1.13 Å", "move_over_0.5_Å": "2 O and 1 Zn", "bonds_broken": "1 Zn–O", "bonds_made": "1 Zn–O"}, "saddle": {"its_unstable_mode_moves_most": "H", "hydrogen": [{"nearest_O_Å": 0.962, "next_O_Å": 2.65, "between_those_O_Å": 2.88, "nearest_O's_metals": "Ga at 1.89 Å (4 O), Zn at 1.91 Å (4 O)", "Bader_charge_e": 0.56}], "atoms_within_3.5_Å_of_the_moving_H_xyz": "H 0.00 0.00 0.00; O -0.96 0.11 -0.03; Ga -1.47 -0.63 -1.69; Zn -1.53 0.80 1.66; O 0.13 -1.12 -2.39; O 2.50 0.43 -0.79; Ga 1.80 -1.06 -1.70; In 2.61 -0.48 1.14; O -0.65 -2.78 0.83; O 2.10 -2.15 -0.19; O 1.18 -1.12 2.77", "imaginary_wavenumber_cm⁻¹": 466}, "end": {"hydrogen_is": "a hydroxyl", "hydrogen": [{"nearest_O_Å": 0.987, "next_O_Å": 1.97, "between_those_O_Å": 2.93, "nearest_O's_metals": "Ga at 1.87 Å (4 O), Zn at 1.91 Å (4 O)", "Bader_charge_e": 0.62}]}, "end_over_the_start_eV": {"r²SCAN": 0.48, "HSE06": 0.47, "DD-PBE0": 0.48, "HISS": 0.48, "HSE06, relaxed": 0.46}, "barrier_eV": {"r²SCAN": 0.8, "HSE06": 0.78, "DD-PBE0": 0.77, "HISS": 0.77, "HSE06, relaxed": 0.77}, "barrier's_range_across_methods": {"eV": 0.03, "percent_of_their_mean": 4}, "zero-point_change_eV": -0.01, "rates": {"100 °C": {"prefactor_THz": 43.0, "log10_of_the_rate_per_second": {"r²SCAN": 2.9, "HSE06": 3.2, "DD-PBE0": 3.2, "HISS": 3.3, "HSE06, relaxed": 3.2}, "range_in_decades": 0.4, "H's_rate_over_D's": 1.1}, "250 °C": {"prefactor_THz": 58.0, "log10_of_the_rate_per_second": {"r²SCAN": 6.1, "HSE06": 6.3, "DD-PBE0": 6.3, "HISS": 6.4, "HSE06, relaxed": 6.3}, "range_in_decades": 0.3, "H's_rate_over_D's": 1.1}, "400 °C": {"prefactor_THz": 72.0, "log10_of_the_rate_per_second": {"r²SCAN": 7.9, "HSE06": 8.1, "DD-PBE0": 8.1, "HISS": 8.1, "HSE06, relaxed": 8.1}, "range_in_decades": 0.2, "H's_rate_over_D's": 1.1}}}, {"hop": "the proton moves to another O", "saddles_on_the_way": 4, "H_moves_Å": [4.57], "film's_change": {"furthest_move": "In by 1.41 Å", "move_over_0.5_Å": "1 In, 3 Zn and 6 O", "bonds_broken": "2 In–O and 2 Zn–O", "bonds_made": "2 In–O and 1 Zn–O"}, "saddle": {"its_unstable_mode_moves_most": "H", "hydrogen": [{"nearest_O_Å": 1.181, "next_O_Å": 1.25, "between_those_O_Å": 2.43, "nearest_O's_metals": "Ga at 1.87 Å (4 O), In at 2.10 Å (5 O)", "Bader_charge_e": 0.62}], "atoms_within_3.5_Å_of_the_moving_H_xyz": "H 0.00 0.00 0.00; O 1.17 0.01 -0.15; O -1.22 -0.23 0.15; Ga 1.31 -1.35 -1.42; Ga -1.82 -0.98 -1.40; In 1.83 -1.06 1.52; Zn -1.89 0.33 1.79; O -0.30 -1.60 -2.22; O 1.80 -2.58 -0.02", "imaginary_wavenumber_cm⁻¹": 597}, "end": {"hydrogen_is": "a hydroxyl", "hydrogen": [{"nearest_O_Å": 0.961, "next_O_Å": 3.12, "between_those_O_Å": 3.38, "nearest_O's_metals": "Ga at 1.90 Å (4 O), In at 2.18 Å (5 O)", "Bader_charge_e": 0.61}]}, "end_over_the_start_eV": {"r²SCAN": 0.52, "HSE06": 0.45, "DD-PBE0": 0.41, "HISS": 0.33}, "barrier_eV": {"r²SCAN": 1.03, "HSE06": 0.98, "DD-PBE0": 1.01, "HISS": 1.04, "HSE06, relaxed": 0.99}, "barrier's_range_across_methods": {"eV": 0.06, "percent_of_their_mean": 6}, "zero-point_change_eV": -0.1, "rates": {"100 °C": {"prefactor_THz": 460.0, "log10_of_the_rate_per_second": {"r²SCAN": 0.8, "HSE06": 1.4, "DD-PBE0": 1.1, "HISS": 0.6, "HSE06, relaxed": 1.3}, "range_in_decades": 0.8, "H's_rate_over_D's": 2.5}, "250 °C": {"prefactor_THz": 250.0, "log10_of_the_rate_per_second": {"r²SCAN": 4.5, "HSE06": 4.9, "DD-PBE0": 4.7, "HISS": 4.3, "HSE06, relaxed": 4.9}, "range_in_decades": 0.6, "H's_rate_over_D's": 1.9}, "400 °C": {"prefactor_THz": 180.0, "log10_of_the_rate_per_second": {"r²SCAN": 6.6, "HSE06": 6.9, "DD-PBE0": 6.7, "HISS": 6.4, "HSE06, relaxed": 6.9}, "range_in_decades": 0.5, "H's_rate_over_D's": 1.7}}, "notes": ["At the end, relaxing in HSE06 led to another structure, with a move of 0.7 Å, so that has no value."]}, {"hop": "the proton moves to another O", "saddles_on_the_way": 4, "at_the_highest": "a rearrangement on the way", "H_moves_Å": [3.71], "film's_change": {"furthest_move": "Zn by 2.52 Å", "move_over_0.5_Å": "3 Zn, 1 In and 5 O", "bonds_broken": "2 In–O and 3 Zn–O", "bonds_made": "3 In–O and 2 Zn–O"}, "saddle": {"its_unstable_mode_moves_most": "Zn", "hydrogen": [{"nearest_O_Å": 0.977, "next_O_Å": 1.85, "between_those_O_Å": 2.81, "nearest_O's_metals": "Zn at 1.98 Å (4 O), In at 2.09 Å (5 O)", "Bader_charge_e": 0.59}], "moving_O's_metals": "Ga at 1.94 Å (4 O), In at 2.21 Å (5 O), Zn at 2.25 Å (3 O), In at 2.37 Å (5 O)", "atoms_within_3.5_Å_of_the_moving_O_xyz": "O 0.00 0.00 0.00; Ga -0.78 -1.49 -0.95; In 1.35 0.53 -1.67; Zn 1.11 0.74 1.82; In -1.41 -0.84 1.70; O -0.82 -2.57 0.60; O 0.34 -1.36 -2.39; O -0.43 0.60 2.80; O 2.95 -0.67 -1.00; O -2.46 -1.53 -1.68; O 1.72 2.60 -1.40; O -3.31 -0.47 0.87", "imaginary_wavenumber_cm⁻¹": 51}, "end": {"hydrogen_is": "a hydroxyl", "hydrogen": [{"nearest_O_Å": 0.973, "next_O_Å": 2.38, "between_those_O_Å": 3.31, "nearest_O's_metals": "Ga at 1.96 Å (4 O), Zn at 2.15 Å (4 O), In at 2.32 Å (5 O)", "Bader_charge_e": 0.58}]}, "end_over_the_start_eV": {"r²SCAN": 0.83, "HSE06": 0.8, "DD-PBE0": 0.75, "HISS": 0.71, "HSE06, relaxed": 0.8}, "barrier_eV": {"r²SCAN": 1.3, "HSE06": 1.31, "DD-PBE0": 1.36, "HISS": 1.36, "HSE06, relaxed": 1.32}, "barrier's_range_across_methods": {"eV": 0.07, "percent_of_their_mean": 5}, "zero-point_change_eV": -0.02, "other_saddles_that_slow_it": [{"over_r²SCAN's_highest_eV": {"r²SCAN": -0.13, "HSE06": -0.13, "DD-PBE0": -0.15, "HISS": -0.13}, "imaginary_wavenumber_cm⁻¹": 36, "zero-point_change_eV": -0.01, "prefactor_THz": {"100 °C": 36.0, "250 °C": 47.0, "400 °C": 55.0}}], "rates": {"100 °C": {"prefactor_THz": 130.0, "log10_of_the_rate_per_second": {"r²SCAN": -3.4, "HSE06": -3.7, "DD-PBE0": -4.3, "HISS": -4.3, "HSE06, relaxed": -3.8}, "range_in_decades": 0.9, "H's_rate_over_D's": 0.7}, "250 °C": {"prefactor_THz": 160.0, "log10_of_the_rate_per_second": {"r²SCAN": 1.6, "HSE06": 1.5, "DD-PBE0": 1.0, "HISS": 1.0, "HSE06, relaxed": 1.4}, "range_in_decades": 0.6, "H's_rate_over_D's": 0.8}, "400 °C": {"prefactor_THz": 190.0, "log10_of_the_rate_per_second": {"r²SCAN": 4.4, "HSE06": 4.3, "DD-PBE0": 4.0, "HISS": 4.0, "HSE06, relaxed": 4.2}, "range_in_decades": 0.5, "H's_rate_over_D's": 0.8}}, "notes": ["Its rates, and H's over D's (in r²SCAN), count the other saddle given too, while the barrier and the prefactor beside them are those of r²SCAN's highest alone. A height over it is from single points at both saddles, as the search left them, with spin tested only at a narrow gap. Relaxed HSE06 takes HSE06's."]}], "notes": ["It also shifts to and from a neighbouring place, over less than 0.2 eV and with too low a barrier back to count as a hop."]}, {"charge": "−1", "start": {"hydrogen_is": "H on metal", "hydrogen": [{"nearest_O_Å": 2.712, "its_metals": "In at 1.76 Å (4 O)", "Bader_charge_e": -0.37}]}, "search": "22 relaxations at neighbouring places, 16 NEBs and 19 saddles", "hops": [{"hop": "from H on metal to a hydroxyl", "saddles_on_the_way": 1, "H_moves_Å": [1.29], "film's_change": {"furthest_move": "O by 0.51 Å", "move_over_0.5_Å": "1 O"}, "saddle": {"its_unstable_mode_moves_most": "H", "hydrogen": [{"nearest_O_Å": 1.398, "next_O_Å": 2.63, "between_those_O_Å": 2.76, "nearest_O's_metals": "Ga at 1.87 Å (4 O), Zn at 1.96 Å (4 O), Zn at 1.97 Å (4 O)", "its_metals": "In at 1.93 Å (4 O)", "Bader_charge_e": 0.07}], "atoms_within_3.5_Å_of_the_moving_H_xyz": "H 0.00 0.00 0.00; O 0.90 0.44 -0.98; In -0.83 -1.47 0.93; Ga 2.23 -0.66 -0.25; Zn 0.00 -0.12 -2.62; O 1.28 -2.25 -0.45; O -1.98 -0.18 -2.01; Zn 0.83 2.36 -1.41; O 2.75 -0.07 1.43; O 0.71 3.21 0.29; Ga -2.33 1.68 -1.62; Zn 1.77 0.81 2.78; O -2.21 -0.70 2.53; O -2.81 1.98 0.09; O -2.63 -2.26 0.04", "imaginary_wavenumber_cm⁻¹": 1112}, "end": {"hydrogen_is": "a hydroxyl", "hydrogen": [{"nearest_O_Å": 0.994, "next_O_Å": 2.8, "between_those_O_Å": 2.78, "nearest_O's_metals": "Ga at 1.94 Å (4 O), Zn at 2.05 Å (4 O), Zn at 2.05 Å (4 O)", "Bader_charge_e": 0.52}], "trapped_electrons": {"of_the_highest_filled_level": "In with 3 O has 27% (and gains 0.87 e)"}}, "end_over_the_start_eV": {"r²SCAN": 0.21, "HSE06": 0.18, "DD-PBE0": 0.29, "HISS": 0.41, "HSE06, relaxed": 0.17}, "barrier_eV": {"r²SCAN": 0.66, "HSE06": 0.67, "DD-PBE0": 0.77, "HISS": 0.86, "HSE06, relaxed": 0.68}, "barrier's_range_across_methods": {"eV": 0.2, "percent_of_their_mean": 27}, "zero-point_change_eV": -0.05, "rates": {"100 °C": {"prefactor_THz": 59.0, "log10_of_the_rate_per_second": {"r²SCAN": 4.8, "HSE06": 4.7, "DD-PBE0": 3.4, "HISS": 2.2, "HSE06, relaxed": 4.6}, "range_in_decades": 2.7, "H's_rate_over_D's": 2.8}, "250 °C": {"prefactor_THz": 26.0, "log10_of_the_rate_per_second": {"r²SCAN": 7.1, "HSE06": 6.9, "DD-PBE0": 6.0, "HISS": 5.1, "HSE06, relaxed": 6.9}, "range_in_decades": 1.9, "H's_rate_over_D's": 2.0}, "400 °C": {"prefactor_THz": 19.0, "log10_of_the_rate_per_second": {"r²SCAN": 8.3, "HSE06": 8.2, "DD-PBE0": 7.6, "HISS": 6.8, "HSE06, relaxed": 8.2}, "range_in_decades": 1.5, "H's_rate_over_D's": 1.7}}, "notes": ["At the end, in r²SCAN, the highest filled level lies over the conduction edge or within 0.3 eV of it, so in a larger cell the band may take its electrons."]}, {"hop": "H moves among the metals", "saddles_on_the_way": 1, "H_moves_Å": [3.53], "film's_change": {"furthest_move": "O by 1.51 Å", "move_over_0.5_Å": "4 O", "bonds_broken": "2 Zn–O", "bonds_made": "1 In–O and 1 Zn–O"}, "saddle": {"its_unstable_mode_moves_most": "O", "hydrogen": [{"nearest_O_Å": 2.419, "its_metals": "Zn at 1.62 Å (3 O), In at 1.94 Å (5 O)", "Bader_charge_e": -0.41}], "moving_O's_metals": "In at 2.12 Å (5 O), In at 2.15 Å (5 O), In at 2.59 Å (5 O)", "atoms_within_3.5_Å_of_the_moving_O_xyz": "O 0.00 0.00 0.00; In 2.02 0.36 0.53; In -0.84 0.46 -1.93; Zn 0.82 -1.89 -1.49; In -0.49 0.12 2.54; O 2.08 -1.87 0.16; O 1.21 1.19 2.23; H -0.28 -1.30 -2.52; Ga 0.70 -2.74 1.15; O -0.37 -3.02 -0.36; O -2.67 -0.79 -1.36; O 0.65 2.36 -2.12; Ga -2.07 -2.41 -0.67; O 0.22 -1.92 2.70", "imaginary_wavenumber_cm⁻¹": 86}, "end": {"hydrogen_is": "H on metal", "hydrogen": [{"nearest_O_Å": 2.506, "its_metals": "Zn at 1.57 Å (3 O), In at 2.00 Å (5 O)", "Bader_charge_e": -0.39}]}, "end_over_the_start_eV": {"r²SCAN": 0.71, "HSE06": 0.88, "DD-PBE0": 1.01, "HISS": 1.1, "HSE06, relaxed": 0.88}, "barrier_eV": {"r²SCAN": 0.89, "HSE06": 1.04, "DD-PBE0": 1.13, "HISS": 1.23, "HSE06, relaxed": 1.04}, "barrier's_range_across_methods": {"eV": 0.34, "percent_of_their_mean": 32}, "zero-point_change_eV": -0.03, "rates": {"100 °C": {"prefactor_THz": 13.0, "log10_of_the_rate_per_second": {"r²SCAN": 1.1, "HSE06": -0.9, "DD-PBE0": -2.2, "HISS": -3.5, "HSE06, relaxed": -0.9}, "range_in_decades": 4.7, "H's_rate_over_D's": 0.8}, "250 °C": {"prefactor_THz": 12.0, "log10_of_the_rate_per_second": {"r²SCAN": 4.6, "HSE06": 3.1, "DD-PBE0": 2.2, "HISS": 1.2, "HSE06, relaxed": 3.1}, "range_in_decades": 3.3, "H's_rate_over_D's": 0.9}, "400 °C": {"prefactor_THz": 12.0, "log10_of_the_rate_per_second": {"r²SCAN": 6.4, "HSE06": 5.3, "DD-PBE0": 4.6, "HISS": 3.9, "HSE06, relaxed": 5.3}, "range_in_decades": 2.6, "H's_rate_over_D's": 0.9}}}]}], "note_on_the_runs": "A run of rough relaxations has up to four, with the time of all and the steps of the longest.", "run_times": ["rough r²SCAN relaxations of a search, in our DFT code, 14 runs (169 atoms): 183 to 719 s each on 8 vCPUs (AMD EPYC, Intel Xeon).", "rough r²SCAN bands, with their saddles and descents, in our DFT code, 129 runs (169 atoms): 123 to 3,109 s each on 8 vCPUs (AMD EPYC, Intel Xeon).", "r²SCAN saddle search and single point, in our DFT code, 5 runs (169 atoms): 386 to 613 s each on 8 vCPUs (AMD EPYC, Intel Xeon).", "single points in HSE06, DD-PBE0, HISS, with the search for lower states, in our DFT code, 10 runs (169 atoms): 41 to 58 s each on one H200.", "HSE06 saddle search and single point, in our DFT code, 5 runs (169 atoms): 33 to 49 s each on one H200.", "r²SCAN relaxation and single point, in our DFT code, 5 runs (169 atoms): 278 to 550 s each on 8 vCPUs (AMD EPYC, Intel Xeon).", "HSE06 relaxation and single point, in our DFT code, 5 runs (169 atoms): 23 to 35 s each on one H200.", "the whole cell's rough r²SCAN force constants, by finite differences, in our DFT code, 7 runs (169 atoms): 165 to 240 s each on one H200.", "the whole cell's rough r²SCAN force constants, by finite differences, in our DFT code, 2 runs (169 atoms): 225 to 234 s each on one H100.", "single points in r²SCAN, HSE06, DD-PBE0, HISS, with the search for lower states, in our DFT code, 3 runs (169 atoms): 42 to 62 s each on one H100."]}